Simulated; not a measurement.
{"formula": "Ba3ScIrO6", "space_group": "R-3c", "property": "relaxed structure and formation energy", "method": {"name": "r²SCAN", "program": "dft", "known_error": "On oxides and halides in our tests, it missed measured formation enthalpies by 0.07 eV per atom and volumes by 1% on average. Its competing phases and elements may have used one too. Put on one zero, their energies agreed within 0.13 meV per atom in nine of ten, but about one magnetic run in fifty ended in another state."}, "notes": ["A learned potential took the relaxation's first steps, and DFT finished it. No distortion of lower symmetry was looked for, except any that an order of spins or orbitals brings, so the crystal may be unstable against one.", "The values with spin–orbit coupling rest on a further run, with no atom moved. All the others leave it out.", "The hull is built from a list of measured and predicted phases of these elements, in the same method. Most of those were relaxed by a learned potential and then loosely by DFT, which in a few left the potential's cell as it was.", "In our tests the cohesive energies of 22 transition metals missed by 0.4 eV per atom on average, and a compound carries its elements' errors in proportion.", "The formation energy is relative to bcc Ba, hcp Sc (ferromagnetic in r²SCAN, unlike the real metal; the moments lower that metal by about 40 meV per Sc atom), fcc Ir and O₂ molecules.", "Our list of phases has no other structure of this formula, so none was compared.", "In our tests on compounds of Rh, Ir, Pd, Pt or Au with oxygen or a halogen, the gap in r²SCAN was typically 30 to 50% narrower than HSE06's, which may itself be too wide.", "With spin–orbit coupling a gap in r²SCAN is usually too narrow, so it needn't be nearer the real one than the gap without."], "values": {"formation_energy_eV_per_atom": -2.722, "energy_above_hull_meV_per_atom": 0, "cohesive_energy_eV_per_atom": 5.84, "band_gap_eV": 2.53, "gap_is_direct": true, "least_direct_gap_eV": 2.53, "density_g_per_cm3": 7.28, "volume_Å3_per_atom": 15.46, "magnetic_order": "none", "formation_energy_with_spin_orbit_eV_per_atom": -2.726, "band_gap_with_spin_orbit_eV": 2.36, "least_direct_gap_with_spin_orbit_eV": 2.41, "dimensions_of_bonding": 3, "is_polar": false, "nearest_neighbours_Å": {"Ir–O": 2.09, "Sc–O": 2.15, "Ba–O": 2.63}, "neighbours": {"Ba": "8 O at 2.63 to 2.85 Å", "Sc": "6 O at 2.15 Å [ScO₆ trigonal prism]", "Ir": "6 O at 2.09 Å [IrO₆ octahedron, angles 82 to 98°]", "O": "1 Ir at 2.09 Å, 1 Sc at 2.15 Å (Ir–O–Sc 84°) and 4 Ba at 2.63 to 2.85 Å"}, "shortest_distances_of_other_pairs_Å": {"Sc–Ir": 2.84, "Ba–Ir": 3.37, "Ba–Ba": 3.75, "Ba–Sc": 3.75}, "lowest_mixture_of_other_formulas": [{"formula": "Ba2ScIrO6", "space_group": "Fm-3m", "share_of_atoms": 0.545, "formation_energy_eV_per_atom": -2.644, "structure_is_from": "the Materials Project"}, {"formula": "BaO", "space_group": "Fm-3m", "share_of_atoms": 0.218, "formation_energy_eV_per_atom": -2.759, "structure_is_from": "the Materials Project"}, {"formula": "Ba3Sc2O6", "space_group": "I4/mmm", "share_of_atoms": 0.2, "formation_energy_eV_per_atom": -3.325, "structure_is_from": "OQMD"}, {"formula": "Ir", "share_of_atoms": 0.036}], "energy_above_that_mixture_meV_per_atom": -12}, "structure": {"cell": {"a": 10.187, "c": 11.353}, "sites": [["Ba", "18e", 0.3679, 0, 0.25], ["Sc", "6a", 0, 0, 0.25], ["Ir", "6b", 0, 0, 0], ["O", "36f", 0.0181, 0.1633, 0.3789]], "relaxed_in": "r²SCAN", "before_relaxation": {"source": "a guess, made by putting other elements into another crystal's structure, and relaxing or resizing it with learned potentials", "space_group": "R-3c", "cell": {"a": 10.189, "c": 11.338}, "sites": [["Ba", "18e", 0.3681, 0, 0.25], ["Sc", "6a", 0, 0, 0.25], ["Ir", "6b", 0, 0, 0], ["O", "36f", 0.0185, 0.1638, 0.3781]]}}, "notes_on_the_results": {"notes": ["Through its 8 O, Ba shares faces with 4 Ba and 2 Ir, edges with 4 Ba and 3 Sc, and corners with 4 Ba, 2 Sc and 2 Ir. Through its 6 O, Sc shares faces with 2 Ir, edges with 9 Ba, and corners with 6 Ba. Through its 6 O, Ir shares faces with 6 Ba and 2 Sc, and corners with 6 Ba.", "The relaxed crystal is itself among the listed phases, one built by analogy with a form of NaBa₃IrO₆.", "No moments survive from a start with parallel spins.", "The band gap is direct, at Γ."]}, "run_times": {"relaxation_and_ground_state": ["The learned potential PET-MAD, first guess at the structure, which DFT may not use (22 atoms): 21 s on 4 vCPUs (AMD EPYC).", "r²SCAN single point, 3 runs (22 atoms): from 9 s (3×3×3 k-mesh) to 23 s (128 k-points) on 4 vCPUs (AMD EPYC), summing to 52 s.", "r²SCAN relaxation (22 atoms, 32 k-points, 4 steps): 14 s on 4 vCPUs (AMD EPYC).", "r²SCAN single point with band energies (22 atoms, 32 k-points, bands at 28 k-points): 11 s on 16 vCPUs (AMD EPYC).", "r²SCAN single point with band energies (22 atoms, 32 k-points, bands at 4 k-points): 12 s on 4 vCPUs (AMD EPYC).", "r²SCAN+SOC single point with band energies, 2 runs (22 atoms, 3×3×3 k-mesh): 17 s (bands at 7 k-points) and 18 s (with a search for the band edges over many further k-points) on 16 vCPUs (AMD EPYC).", "Together these used 19 vCPU-minutes."]}}